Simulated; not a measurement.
{"formula": "Ba2BiSbO6", "space_group": "C2/m", "property": "large polarons", "method": {"name": "r²SCAN, by Fröhlich's model and Feynman's solution of it, from the band masses, the Born charges and the vibrations at Γ", "program": "dft", "known_error": "In our tests on six simple semiconductors and halides, the electrons' coupling lay within 20% of the value that follows from measurements in five (listed by Devreese, arXiv:cond-mat/0004497) and was half of it in CuCl (whose measured phonon we took from memory), and holes, edges of d or f bands and compounds of Pb, Bi or Po weren't tested."}, "notes": ["Spin–orbit coupling is left out. Where the edge is made of the p, d or f levels of Bi or Sb, it can change a mass severalfold, and the other values change with the mass.", "Masses are in electron masses, at the polar phonons' energy from each band edge, and α is the Fröhlich coupling. The model leaves out short-range forces, which can trap a carrier whatever its α.", "Here k is in the reciprocal vectors of the cell that is given.", "The remaining notes are on the crystal's structure and ground state.", "With spin–orbit coupling a gap in r²SCAN is usually too narrow, so it needn't be nearer the real one than the gap without."], "structure": {"cell": {"a": 10.466, "b": 6.041, "c": 6.094, "beta": 125.32}, "sites": [["Ba", "4i", 0.2489, 0, 0.7459], ["Bi", "2a", 0, 0, 0], ["Sb", "2d", 0, 0.5, 0.5], ["O", "4i", 0.2692, 0, 0.2142], ["O", "8j", 0.0293, 0.2667, 0.2998]], "relaxed_in": "r²SCAN", "starting_structure": "a measured one from the Crystallography Open Database"}, "values": {"electron_frohlich_coupling": null, "electron_polaron_binding_meV": null, "electron_polaron_mass_m_e": null, "hole_frohlich_coupling": 2.81, "hole_polaron_binding_meV": 164, "hole_polaron_mass_m_e": 1.9, "mean_longitudinal_polar_phonon_meV": 56}, "ground_state": {"method": "r²SCAN", "program": "dft", "energy_above_hull_meV_per_atom": 0, "magnetic_order": "none"}, "notes_on_the_results": {"notes": ["ε∞ is 4.90 and ε₀ is 30.0, and 1/ε∞ − 1/ε₀, as a mean over directions, is 0.171. The longitudinal polar modes that screen most lie between 27 and 80 meV. One mean stands for them only roughly.", "Electrons, at the zone-boundary point k = (0, 0, 0.5): the conductivity mass is 0.35, and α uses ⟨√m⟩² = 0.35. Summed over the polar modes, α is 1.62, and with a mean phonon of 56 meV the length √(ħ/2mω) is 13.8 Å. The polaron is bound by 93.1 meV, and its mass is 0.48. None of these numbers for the electrons counts as a value, since in r²SCAN another valley, or a flat stretch of the band, lies within 0.05 eV of their edge, and the model leaves that out.", "Holes, at the zone-boundary point k = (0.5, 0.5, −0.5): the conductivity mass is 0.76, and α uses ⟨√m⟩² = 1.1. Summed over the polar modes, α is 2.81, and with a mean phonon of 56 meV the length √(ħ/2mω) is 8.0 Å. The polaron is bound by 164 meV, and its mass is 1.9. With the band's anisotropy, the coupling is taken to add to the polaron's mass as α = 3.88 would in a round band. By direction and band, the masses run from about 0.32 to 3.5 or more, so one mass stands for them only roughly. Another valley, 0.10 eV further from the gap, is left out.", "The remaining notes are on the crystal's structure and ground state.", "Without spin–orbit coupling, a wide gap in r²SCAN of an oxide of Bi is typically within about 10% of the measured edge of absorption."]}, "run_times": {"this_property": ["r²SCAN DFPT Γ-point phonons, permittivity and Born charges with their ground state (10 atoms, 4×4×4 k-mesh, 4×4×4 k-mesh for the field's response in a reduced basis): 3.5 min on 16 vCPUs (AMD EPYC).", "r²SCAN single point with band energies, 7 runs (10 atoms, 4×4×4 k-mesh): from 5 s (bands at 15 k-points) to 12 s (bands at 105 k-points) on 4 vCPUs (AMD EPYC), summing to 49 s.", "r²SCAN single point with band energies (10 atoms, 4×4×4 k-mesh, bands at 189 k-points): 6 s on 16 vCPUs (AMD EPYC).", "Together these used 61 vCPU-minutes."]}}